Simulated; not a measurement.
{"material": "C2/c Y₂SiO₅(20-1) on phosphorene, which rearranged", "what": "A dielectric film's permittivity, and the inverse capacitance of its ideal interface, calculated in r²SCAN+rVV10", "check_against_measurements": "The interface capacitance from this method failed its check against measurements, so it is only an ideal, abrupt interface's and shouldn't be taken for a real device's. On six measured capacitors it did worse than guessing, being about 60 m²/F too low for two of amorphous Al₂O₃, for which sapphire stood in, and from 7 too low to 9 too high for the others. The permittivities were far better than guessing, but also missed the bars that were set beforehand: the static one through a few crystals with soft modes, and the electronic one narrowly.", "cell": {"method": "Both lattices are from r²SCAN+rVV10 in VASP, and the channel is strained to fit the film. This is the pair's smallest fit, whose faces needn't be those that would grow. The learned potential PET-MAD, with D3's dispersion, relaxed 32 placings and chose the endings and how the two lie, on a thicker channel that was then cut to one layer. r²SCAN+rVV10 in our DFT code then relaxed the stack to 0.01 eV/Å, within any symmetry that it nearly had, and with the channel's furthest plane of atoms held where that potential left it. The DFT runs have no spin. It wasn't searched for unstable modes, and nothing tests whether the two would react.", "film": {"bulk_lattice_lengths_A": [14.412, 6.704, 10.377], "atoms": 96, "thickness_between_outer_atoms_A": 21.2, "plane_at_the_interface_before_relaxing": "1 O"}, "channel": {"bulk_lattice_lengths_A": [3.287, 10.659, 4.484], "atoms": 16, "thickness_between_outer_atoms_A": 3.0, "plane_at_the_interface_before_relaxing": "8 P", "strain_in_the_plane": "+2.0% and −0.3%"}, "shortest_distance_across": "1.60 Å, from the channel's P to the film's O"}, "warnings": ["The film meets the channel with a bare cut of its crystal, whose atoms lack neighbours. A real, passivated face may lie further off, and each Å of vacuum adds 11.3 m²/F.", "Some of these results are doubtful; see the notes after them."], "definitions": "The permittivity is along the film's normal. For a film of thickness t, 1/C per area is t/(ε ε₀) plus this one interface's inverse capacitance, and a capacitor's other interface adds its own. t counts from where the film would begin if all its atoms had the density of its middle, and each Å by which that plane is moved into the film adds 11.29/ε m²/F. A negative value only means that the film acts thinner than t. The added oxide thickness is the same quantity in Å of SiO₂. The channel's quantum capacitance is left out, and is a further term in series, which can be far larger. Here t counts from 0.91 Å above the channel's highest atom. Our DFT code's own output counts t from the input's dielectric_boundary, midway between the two sides, so it prints another value.", "with_relaxed_ions": {"method": "r²SCAN+rVV10, on 4×3 k-points with 0.026 eV of Fermi–Dirac smearing. A charged sheet over the film draws in 3×10¹² electrons per cm², and the values come from a straight line through the potential's change in the film. The ions relax in its field, at 0 K, with the film free along its normal and in shear but clamped in its plane. Constant forces cancel those that the first relaxation left.", "program": "Our DFT code (PAW, 500 eV)", "known_error": "The permittivity was a median of 4% from measurements at room temperature, on 39 crystals, but four of the five measured above 30 came out 18 to 110% too high. The inverse capacitance failed its check, and in trials on about 40 stacks a thicker film, a tighter relaxation or an electrode's finer k-mesh moved it by up to 0.8 m²/F, but for one that then fell into another structure.", "warnings": ["Some of these results are doubtful; see the notes after them."], "errors_from_the_lines_bend_and_any_leak_alone": {"permittivity": 0.4, "inverse_capacitance_m2_per_F": 0.4}, "static_permittivity": 10.9, "inverse_interface_capacitance_m2_per_F": 1.3, "added_oxide_thickness_A": 0.5, "notes_on_the_results": {"warnings": ["The gate stack's results may be inaccurate because the permittivity varies by 3.8% near the middle of the film. Use a thicker film of one material."]}}, "with_frozen_ions": {"method": "r²SCAN+rVV10, on 4×3 k-points with 0.026 eV of Fermi–Dirac smearing. A charged sheet over the film draws in 3×10¹² electrons per cm², and the values come from a straight line through the potential's change in the film. The ions are frozen.", "program": "Our DFT code (PAW, 500 eV)", "known_error": "The permittivity was 5% too high on average, against 36 measured crystals. This inverse capacitance wasn't compared with measurements. A k-mesh twice as fine moved it by up to 0.3 m²/F on ten electrodes. VASP repeated it within 0.5 on five of the six stacks that had a value in both codes.", "errors_from_the_lines_bend_and_any_leak_alone": {"permittivity": 0.02, "inverse_capacitance_m2_per_F": 0.2}, "electronic_permittivity": 3.34, "inverse_interface_capacitance_m2_per_F": 2.0, "added_oxide_thickness_A": 0.7}, "bulk_crystal": {"method": "The dielectric response of the film's bulk crystal in r²SCAN+rVV10, along the film's normal, at 0 K and in a fixed cell", "program": "our DFT code", "known_error": "Against measurements, the electronic value was 5% too high on average (41 crystals). The static one was a median of 5% off (43), but up to 60% too high where a mode is soft, and over three times too high in rutile.", "warnings": ["Some of these results are doubtful; see the notes after them."], "pressure_at_this_lattice_GPa": -0.3, "static_permittivity": 10.8, "electronic_permittivity": 3.33, "notes_on_the_results": {"warnings": ["The static dielectric tensor may be off by 0.1% because a polar mode is soft. Rerun with .accuracy('high') and without any SCF tolerance, then compare the two tensors."]}}, "structure": {"about": "As relaxed above. The first 96 atoms are the film's.", "cell_in_the_plane_A": [[6.704, 0.0], [-3.352, 8.938]], "symbols": "O O Y O Si Y O O O O Y Si O Y O O O O Y O Si Y O O O O Y Si O Y O O O O Y O Si Y O O O O Y Si O Y O O O O Y O Si Y O O O O Y Si O Y O O O O Y O Si Y O O O O Y Si O Y O O O O Y O Si Y O O O O Y Si O Y O O P P P P P P P P P P P P P P P P", "positions_A": "3.19 0.96 30.75; 0.37 5.85 30.23; -1.71 5.30 29.80; -1.75 7.56 29.82; 2.82 2.00 29.61; 0.39 8.03 29.63; 2.54 8.76 29.35; 3.65 3.44 29.74; 3.21 6.19 28.75; 3.48 1.25 28.27; 5.68 2.00 28.73; 3.70 7.76 28.80; 1.28 2.40 29.16; 1.49 4.80 28.69; -0.71 4.20 28.25; 0.73 6.84 27.66; -2.43 8.29 27.38; -0.51 1.90 26.71; 1.80 1.33 26.56; 1.61 3.91 26.49; 0.67 7.25 26.10; -0.66 4.09 25.99; 4.01 5.04 25.90; -0.06 8.68 25.81; 3.46 2.48 25.46; -0.22 6.16 25.25; -2.33 7.23 25.35; 2.87 3.99 25.41; 2.09 7.40 25.30; 5.14 0.95 24.98; 0.73 0.47 24.75; -0.88 2.98 24.08; 2.33 4.41 23.94; 4.01 7.02 23.20; 1.71 6.46 23.07; 5.29 0.08 22.84; -0.59 3.44 22.56; 0.86 0.27 22.57; 2.91 1.25 22.48; 0.06 4.92 22.41; -0.01 7.62 22.02; 0.42 2.38 21.84; 2.48 3.39 21.88; 3.97 0.17 21.86; 4.75 3.56 21.67; -1.70 6.11 21.45; 2.70 5.58 21.28; -2.37 8.14 20.57; 4.36 0.59 20.36; 2.71 3.21 19.69; 5.00 2.65 19.48; -1.94 5.22 19.28; -2.74 8.58 19.06; 2.50 5.40 19.08; 0.43 6.37 18.99; -0.02 1.14 18.92; 0.02 3.82 18.47; 2.93 7.52 18.39; 0.86 8.51 18.33; -0.61 5.31 18.32; -1.40 8.67 18.12; 1.71 2.31 17.94; 4.00 1.76 17.74; 2.37 4.37 17.05; -0.97 5.74 16.80; 0.66 8.33 16.14; -1.63 7.80 15.94; 1.93 1.42 15.79; 2.74 4.81 15.54; 4.19 1.61 15.54; -0.44 2.57 15.46; 3.38 6.30 15.39; 3.36 8.95 14.91; 3.78 3.75 14.88; -0.85 4.71 14.77; 0.61 1.52 14.81; 1.41 4.93 14.58; 1.63 7.46 14.39; -0.65 6.92 14.15; 4.33 0.55 13.57; 1.02 1.96 13.32; -0.66 4.60 12.59; 1.70 4.00 12.39; 1.41 6.55 12.07; 3.99 1.01 12.05; -0.88 6.76 12.00; 3.77 7.75 11.77; 3.36 2.51 11.93; 3.49 5.20 11.34; -0.46 8.90 11.46; 0.86 1.00 11.31; 2.77 6.63 11.19; 5.36 1.18 11.20; 5.18 3.51 10.88; 0.64 3.07 10.81; 2.45 7.00 9.58; -0.86 2.88 6.00; 0.80 4.36 6.09; 5.79 2.15 8.12; 0.81 0.75 8.29; 2.50 7.35 6.28; -2.52 8.78 6.24; 2.47 6.20 8.19; 4.20 4.81 8.32; 2.49 2.92 6.06; 4.18 4.36 6.07; 2.52 2.14 8.21; 4.14 0.63 8.20; -0.87 7.31 6.24; 0.79 8.76 6.12; -0.83 6.02 8.99; 0.82 4.73 8.35"}, "notes_on_the_results": {"warnings": ["The channel's bonds have changed by 0.16 Å rms since it was joined, so it may no longer have the named structure."]}, "run_times": ["structure search with the learned potential PET-MAD and D3 (128 atoms): 465 s on 16 vCPUs (AMD EPYC).", "r²SCAN+rVV10 relaxation of the stack in our DFT code (112 atoms): 392 s on 16 vCPUs (AMD EPYC).", "r²SCAN+rVV10 gating of the stack with frozen ions in our DFT code (112 atoms): 396 s on 16 vCPUs (AMD EPYC).", "r²SCAN+rVV10 gating of the stack with relaxed ions in our DFT code (112 atoms): 1,023 s on 32 vCPUs (AMD EPYC).", "r²SCAN+rVV10 dielectric response of the bulk crystal in our DFT code (32 atoms): 361 s on 16 vCPUs (AMD EPYC)."]}